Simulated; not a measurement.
{"formula": "SnS", "space_group": "Pnma", "property": "self-trapping of a carrier as a small polaron", "of": {"carrier": "electron"}, "method": {"name": "r²SCAN+rVV10 supercell at one k-point, searched from several distortions in PBEsol, with the carrier's self-interaction avoided by taking its energy from an orbital of the distorted, neutral cell and its forces from a run with a twentieth of it", "program": "VASP 6.6.1, with our DFT code for the permittivities", "known_error": "In 34 cases in oxides and halides, of which only three were free holes, it agreed with measurement on whether a carrier traps itself."}, "notes": ["A starting distortion around a single atom was calculated for Sn, and for no other element.", "The values leave out spin–orbit coupling."], "caution": "The crystal's structure or ground state is in some doubt; see the notes after the results.", "structure": {"cell": {"a": 11.176, "b": 3.956, "c": 4.444}, "sites": [["Sn", "4c", 0.1186, 0.25, 0.1289], ["S", "4c", 0.3501, 0.25, 0.0154]], "relaxed_in": "r²SCAN+rVV10", "starting_structure": "a measured one from the Crystallography Open Database"}, "values": {"trapping_energy_eV": 0.0}, "ground_state": {"method": "r²SCAN+rVV10", "program": "our DFT code", "energy_above_hull_meV_per_atom": 0, "magnetic_order": "none"}, "notes_on_the_results": {"notes": ["The supercell has 48 atoms, and its images lie 9.7 Å apart. In that cell, at one mean-value k-point, away from Γ, VASP relaxed three starting distortions with PBEsol, in which none bound the electron, and then the likeliest of them with r²SCAN+rVV10. In r²SCAN+rVV10, at that k-point, the undistorted cell's lowest empty orbital is 74% on Sn and 26% on S, counting only what lies within spheres about the atoms, which would miss much of it if it is s-like.", "No self-trapped electron was found. From the likeliest starting structure it spread too far to count as localised in both functionals, even when the forces that it exerts on the atoms were artificially increased. So the trapping energy is given as 0. A large polaron, wider than the cell, isn't ruled out.", "The remaining notes are on the crystal's structure and ground state.", "At its size, the gap in r²SCAN+rVV10 is typically 20 to 40% too narrow, by our tests, and can be under half the real one."]}, "run_times": {"this_property": ["Our DFT code, r²SCAN single point, 2 runs (8 atoms): 4 s (50 k-points) and 9 s (210 k-points) on 4 vCPUs (Intel Xeon 6975P-C).", "Our DFT code, r²SCAN single point with band energies, 4 runs (8 atoms, 50 k-points): from 5 s (bands at 6 k-points) to 11 s (bands at 35 k-points) on 4 vCPUs, summing to 32 s.", "Our DFT code, r²SCAN DFPT Γ-point phonons, permittivity and Born charges with their ground state (8 atoms, 120 k-points, 360-point k-mesh for the density and further k-points of its own for the field's response): 6.5 min on 4 vCPUs (Intel Xeon Platinum 8488C)."]}}